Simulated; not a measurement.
{"formula": "Y5GeS4", "space_group": "I4/m", "property": "Bader charges", "method": {"name": "r²SCAN, with Bader's analysis of the density", "program": "our DFT code", "known_error": "In our tests on over 100 crystals, our DFT code's and VASP's mean charges of an element differed by 0.01 e in the median, and by about 0.3 e at most, in perchlorates, where our DFT code's match a calculation with all the electrons."}, "notes": ["A Bader charge is not an oxidation state: in a salt it's usually smaller, and in an alloy it also counts how the atoms share the space.", "Our own script averages the atoms' charges, and gives any maximum of the density on a bond between two like atoms of a non-metal or metalloid to those atoms.", "Electrons between the atoms, as in an electride, count as an atom's unless the density has a maximum there."], "structure": {"cell": {"a": 8.872, "c": 5.606}, "sites": [["Y", "2a", 0, 0, 0], ["Y", "8h", 0.201, 0.3997, 0], ["Ge", "2b", 0, 0, 0.5], ["S", "8h", 0.0999, 0.6982, 0]], "relaxed_in": "r²SCAN", "starting_structure": "a calculated one from the Alexandria database"}, "values": {"mean_charges_e": {"Y": 1.75, "Ge": -2.17, "S": -1.65}, "mean_basin_volumes_Å3": {"Y": 15.5, "Ge": 32.6, "S": 27.7}}, "ground_state": {"method": "r²SCAN", "program": "our DFT code", "energy_above_hull_meV_per_atom": 1, "magnetic_order": "none"}, "run_times": {"this_property": ["Our DFT code, r²SCAN single point with Bader charges (10 atoms, 384 k-points): 24 s on 4 vCPUs (AMD EPYC)."]}}